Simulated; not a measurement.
{"material": "amorphous Hf₀.₉Lu₀.₁O₁.₉₅ on monolayer MoTe₂", "family": "amorphous insulators on monolayer channels", "design": {"channel": "MoTe2", "host": "Hf", "guest": "Lu", "share": 0.1, "nitrogen": 0}, "what": "one periodic stack of amorphous Hf₀.₉Lu₀.₁O₁.₉₅ and monolayer MoTe₂, with two interfaces", "formula": "Hf41Lu4Mo12H8O92Te24", "method": "A stack is periodic, with one perfect trigonal prismatic sheet of 12 formula units between the two faces of a film of the insulator. The film was melted and quenched alone by the learned potential PET-MAD, with every mass set to 25 u, and four hydrogens on each face, which extra anions balance (two H₂O in an oxide). Restraints kept it within 21 Å, the anions apart, and each hydrogen on an anion near its face. That potential, with D3's dispersion, laid the sheet on the film and set the stack's height. Then r²SCAN+rVV10 relaxed its atoms for up to about eight steps at Γ, and r²SCAN at one other k-point lined up the sheet and the film's middle by the potentials at their atoms. The insulator's edges are medians over 6 cells of the glass alone, which PET-MAD quenched and r²SCAN relaxed. They are from PBE0 with 1/ε∞ of exact exchange, in one snapshot of PET-MAD's zero-point and 300 K vibrations. The sheet is cut from the 2H crystal, as r²SCAN+rVV10 relaxes that. Its edges are the free sheet's in HSE06, each moved as spin–orbit coupling moves r²SCAN's. The code is our DFT code, but for the crystal, the spin–orbit shifts and the glass's ε∞, which are VASP's.", "check_against_measurements": {"summary": "This method failed its check, against 20 barriers for holes by photoemission on MoS₂ and WS₂ of one or more layers. A change of insulator was 1.31 eV off (root mean square), where 0.5 was allowed and predicting no change gives 1.28. The values were 1.0 eV off, and the worst, one each of TiO₂ and ZnO, 2.5 eV. Three changes of channel on silica were 0.95 eV off, against 0.57. Six conduction edges by internal photoemission were from 0.4 eV too low to 1.4 eV too high. These figures are from before hydrogen was tethered to the anions in the melt. The channel's gap, which the barrier for electrons subtracts, is unchecked, as are the density, the permittivity and the bonds.", "properties": {}}, "caveats": ["The barriers rest on the dipoles of the film's faces, which the potential and the assumed amount of hydrogen set, and the standard errors leave that out. The potential feels no long-range field, and nothing keeps a film unpolarised. So a stack's barriers are for the film's middle, between faces whose own can differ by 2 eV. An insulator that is grown on a sheet may meet it quite differently, and its screening of the sheet's gap isn't included.", "A stack has a gap if r²SCAN gives it over 0.3 eV at its one k-point. The others are averaged in, and the mean is unsound if they are the majority.", "By our own rule, a cell is partly crystallised if its cations' strongest Bragg peak is over half a perfect crystal's. Glassy ones have 0.15 to 0.4 of it, and some lie between.", "The hybrid's gaps of these glasses can miss those of real films by about 2 eV either way. Silica's is 9.9 eV against a measured 8.9 (Afanas'ev and Stesmans, 2000).", "The quick quench leaves defects in some films, such as molecules of water, or silicon with under four anions."], "this_stack": {"electron_barrier_ev": 1.538, "hole_barrier_ev": 3.279, "r2scan_gap_at_one_k_point_ev": 1.518}, "mean_of_all_stacks": {"electron_barrier_ev": 1.745, "hole_barrier_ev": 3.071, "percent_with_a_gap": 100.0}, "partly_crystallised": false, "strongest_bragg_peak_of_the_cations": 0.301, "closest_pair_across_without_hydrogen": {"atoms": "Te–O", "angstrom": 2.85}, "hydrogens_on_no_anion": 0, "oxygens_with_two_or_more_hydrogens": 1, "quench_ps": 14.1, "structure_from_learned_potential": {"lattice_angstrom": [[12.271, 0.0, 0.0], [-6.135, 10.627, 0.0], [0.0, 0.0, 24.434]], "sites_fractional": [["Mo", 0.1843, 0.6733, 0.0802], ["Te", 0.8477, 0.3376, 0.0068], ["Te", 0.8495, 0.3395, 0.1532], ["Mo", 0.3478, 0.0048, 0.0811], ["Te", 0.0178, 0.6717, 0.007], ["Te", 0.0171, 0.6784, 0.1508], ["Mo", 0.1818, 0.1716, 0.0788], ["Te", 0.8471, 0.8396, 0.0047], ["Te", 0.8487, 0.8387, 0.1524], ["Mo", 0.3488, 0.5063, 0.0798], ["Te", 0.0151, 0.1729, 0.0059], ["Te", 0.0166, 0.1731, 0.1536], ["Mo", 0.5151, 0.8382, 0.0806], ["Te", 0.1822, 0.5059, 0.0062], ["Te", 0.1824, 0.5065, 0.1538], ["Mo", 0.5172, 0.3379, 0.0793], ["Te", 0.1846, 0.0066, 0.0051], ["Te", 0.1784, 0.0047, 0.1529], ["Mo", 0.682, 0.6724, 0.079], ["Te", 0.3499, 0.3395, 0.0062], ["Te", 0.3497, 0.3374, 0.1511], ["Mo", 0.8496, 0.0063, 0.0797], ["Te", 0.5146, 0.6725, 0.006], ["Te", 0.5153, 0.6708, 0.1536], ["Mo", 0.681, 0.1724, 0.0808], ["Te", 0.3498, 0.8396, 0.007], ["Te", 0.3491, 0.8383, 0.1546], ["Mo", 0.8491, 0.506, 0.0798], ["Te", 0.5139, 0.1686, 0.0072], ["Te", 0.5145, 0.1723, 0.1548], ["Mo", 0.0152, 0.8417, 0.0775], ["Te", 0.6834, 0.5052, 0.0058], ["Te", 0.6825, 0.5063, 0.1531], ["Mo", 0.0163, 0.3398, 0.0799], ["Te", 0.6812, 0.0058, 0.0073], ["Te", 0.6828, 0.0054, 0.1537], ["Hf", 0.0967, 0.2952, 0.3899], ["Hf", 0.861, 0.6278, 0.595], ["Hf", 0.0479, 0.6394, 0.838], ["O", 0.7718, 0.2979, 0.4587], ["O", 0.1785, 0.7731, 0.8853], ["Hf", 0.4725, 0.1804, 0.317], ["O", 0.0317, 0.7608, 0.562], ["O", 0.666, 0.3032, 0.3456], ["O", 0.7235, 0.0188, 0.4926], ["Lu", 0.3042, 0.1563, 0.4457], ["O", 0.0905, 0.8601, 0.2982], ["O", 0.2635, 0.8339, 0.6842], ["O", 0.3158, 0.1891, 0.643], ["O", 0.6351, 0.5534, 0.8581], ["O", 0.9397, 0.0016, 0.3163], ["Hf", 0.573, 0.8174, 0.447], ["O", 0.7698, 0.3306, 0.7135], ["O", 0.473, 0.4815, 0.3544], ["O", 0.9723, 0.1237, 0.6739], ["O", 0.3889, 0.5368, 0.8124], ["O", 0.8473, 0.2614, 0.565], ["O", 0.451, 0.0711, 0.6919], ["O", 0.7376, 0.8601, 0.4073], ["O", 0.5999, 0.2583, 0.5973], ["O", 0.4223, 0.249, 0.376], ["O", 0.0123, 0.19, 0.5263], ["O", 0.5471, 0.6288, 0.4603], ["Hf", 0.7484, 0.9631, 0.7708], ["O", 0.2044, 0.9727, 0.4979], ["Hf", 0.3717, 0.1727, 0.7249], ["O", 0.1738, 0.2258, 0.337], ["O", 0.9766, 0.3662, 0.6529], ["O", 0.3125, 0.9788, 0.5873], ["Hf", 0.0635, 0.7847, 0.4734], ["Hf", 0.3515, 0.3388, 0.3026], ["O", 0.5406, 0.02, 0.5407], ["O", 0.4703, 0.7217, 0.3819], ["Hf", 0.6284, 0.1405, 0.7305], ["O", 0.3515, 0.4968, 0.5444], ["O", 0.4912, 0.9253, 0.4446], ["Hf", 0.3593, 0.9385, 0.4949], ["Hf", 0.6328, 0.1095, 0.4629], ["O", 0.0494, 0.3296, 0.7884], ["Hf", 0.8406, 0.0331, 0.3704], ["O", 0.3161, 0.4427, 0.2549], ["O", 0.966, 0.0961, 0.4291], ["Hf", 0.8953, 0.9958, 0.5045], ["O", 0.637, 0.3022, 0.8915], ["O", 0.2781, 0.5976, 0.4562], ["O", 0.5207, 0.3541, 0.2798], ["O", 0.2313, 0.2344, 0.7335], ["Hf", 0.889, 0.3602, 0.7844], ["Hf", 0.1836, 0.7762, 0.6091], ["O", 0.215, 0.4698, 0.3652], ["Lu", 0.139, 0.8759, 0.729], ["O", 0.8259, 0.0171, 0.5897], ["O", 0.9869, 0.5608, 0.2525], ["O", 0.6575, 0.5965, 0.7433], ["Hf", 0.7419, 0.4759, 0.8665], ["Hf", 0.644, 0.4655, 0.345], ["O", 0.3509, 0.6736, 0.2738], ["Hf", 0.2012, 0.0614, 0.584], ["O", 0.9334, 0.0456, 0.7852], ["O", 0.4802, 0.7592, 0.5272], ["O", 0.1858, 0.0166, 0.3838], ["Hf", 0.0569, 0.1937, 0.7459], ["Hf", 0.2252, 0.8723, 0.3551], ["Hf", 0.1081, 0.5369, 0.6784], ["O", 0.7868, 0.5906, 0.3042], ["O", 0.0117, 0.9914, 0.5671], ["O", 0.0373, 0.5203, 0.7574], ["Hf", 0.5746, 0.6347, 0.8067], ["Hf", 0.325, 0.3682, 0.6656], ["O", 0.4672, 0.3686, 0.714], ["O", 0.1688, 0.6974, 0.3311], ["O", 0.1701, 0.2932, 0.6102], ["O", 0.6717, 0.818, 0.8201], ["Hf", 0.5039, 0.0792, 0.6138], ["Hf", 0.9699, 0.2206, 0.6044], ["O", 0.7779, 0.1586, 0.7784], ["O", 0.0247, 0.5949, 0.4791], ["O", 0.0841, 0.9517, 0.6594], ["Lu", 0.1227, 0.5822, 0.4037], ["O", 0.2702, 0.2051, 0.5303], ["O", 0.459, 0.1183, 0.4651], ["Hf", 0.9691, 0.6521, 0.3171], ["O", 0.9082, 0.4455, 0.8559], ["O", 0.9319, 0.4918, 0.3606], ["Hf", 0.6307, 0.9158, 0.5691], ["Hf", 0.9389, 0.4114, 0.5071], ["O", 0.8628, 0.474, 0.5655], ["O", 0.7122, 0.1028, 0.3899], ["Hf", 0.6342, 0.6902, 0.6777], ["Hf", 0.6555, 0.4281, 0.7248], ["O", 0.7703, 0.4669, 0.7889], ["O", 0.9302, 0.2284, 0.3455], ["Hf", 0.7489, 0.7003, 0.4601], ["O", 0.9287, 0.8446, 0.4733], ["O", 0.2583, 0.0338, 0.7701], ["Hf", 0.2011, 0.3254, 0.5262], ["O", 0.0281, 0.6377, 0.6497], ["O", 0.5665, 0.9528, 0.7489], ["Lu", 0.5508, 0.6194, 0.5535], ["O", 0.7156, 0.8247, 0.5138], ["O", 0.4912, 0.5292, 0.6379], ["O", 0.2421, 0.3254, 0.4444], ["O", 0.7145, 0.5567, 0.4145], ["Hf", 0.9142, 0.9373, 0.6426], ["O", 0.0165, 0.7386, 0.3948], ["O", 0.516, 0.7155, 0.7235], ["O", 0.2727, 0.656, 0.736], ["Hf", 0.8312, 0.3092, 0.3788], ["O", 0.1826, 0.5762, 0.8501], ["Hf", 0.2296, 0.5068, 0.7822], ["O", 0.2547, 0.7693, 0.535], ["O", 0.2985, 0.1496, 0.2795], ["O", 0.0328, 0.7436, 0.7852], ["Hf", 0.2805, 0.6162, 0.5361], ["O", 0.9048, 0.6456, 0.8862], ["O", 0.6189, 0.7705, 0.6107], ["O", 0.8211, 0.7457, 0.6409], ["O", 0.681, 0.135, 0.6524], ["O", 0.217, 0.4346, 0.7028], ["O", 0.7454, 0.4882, 0.6522], ["O", 0.0035, 0.3759, 0.432], ["O", 0.7357, 0.6183, 0.5353], ["O", 0.4986, 0.8968, 0.6309], ["O", 0.3943, 0.9971, 0.3282], ["O", 0.2373, 0.825, 0.4342], ["O", 0.7696, 0.8863, 0.7028], ["O", 0.2391, 0.6402, 0.6195], ["Hf", 0.7753, 0.3324, 0.6248], ["O", 0.5521, 0.2437, 0.7611], ["O", 0.1094, 0.4407, 0.5384], ["Hf", 0.3867, 0.5488, 0.4051], ["Hf", 0.1178, 0.0375, 0.3139], ["Hf", 0.4257, 0.8148, 0.7033], ["H", 0.4088, 0.7095, 0.3043], ["H", 0.9085, 0.4889, 0.2416], ["H", 0.2752, 0.672, 0.2876], ["H", 0.3237, 0.5254, 0.2627], ["H", 0.194, 0.8578, 0.8828], ["H", 0.5508, 0.2386, 0.8868], ["H", 0.9037, 0.7233, 0.8834], ["H", 0.2469, 0.6335, 0.8749]]}, "structure_after_r2scan": {"lattice_angstrom": [[12.271, 0.0, 0.0], [-6.135, 10.627, 0.0], [0.0, 0.0, 24.434]], "sites_fractional": [["Mo", 0.2064, 0.6683, 0.0741], ["Te", 0.8679, 0.332, 0.0013], ["Te", 0.8699, 0.3345, 0.1489], ["Mo", 0.3646, 0.9958, 0.0753], ["Te", 0.0383, 0.666, 0.0015], ["Te", 0.0395, 0.6743, 0.1453], ["Mo", 0.2043, 0.1666, 0.0735], ["Te", 0.8664, 0.8342, 0.9991], ["Te", 0.8693, 0.8331, 0.1474], ["Mo", 0.3675, 0.4977, 0.0748], ["Te", 0.0354, 0.1674, 0.0012], ["Te", 0.0369, 0.1664, 0.1475], ["Mo", 0.5358, 0.8353, 0.0754], ["Te", 0.2024, 0.4992, 0.0008], ["Te", 0.2017, 0.5008, 0.1483], ["Mo", 0.5359, 0.3339, 0.0746], ["Te", 0.204, 0.0012, 0.999], ["Te", 0.1982, 0.9986, 0.1478], ["Mo", 0.703, 0.667, 0.0738], ["Te", 0.3705, 0.3341, 0.0001], ["Te", 0.3691, 0.3315, 0.1477], ["Mo", 0.8671, 0.9991, 0.0742], ["Te", 0.5339, 0.6671, 0.0016], ["Te", 0.5355, 0.6655, 0.1481], ["Mo", 0.7034, 0.1661, 0.0761], ["Te", 0.3706, 0.834, 0.0005], ["Te", 0.3683, 0.8328, 0.1497], ["Mo", 0.8698, 0.4999, 0.0749], ["Te", 0.5336, 0.1626, 0.0039], ["Te", 0.5332, 0.1653, 0.1487], ["Mo", 0.0352, 0.8371, 0.0717], ["Te", 0.7038, 0.4992, 0.0016], ["Te", 0.7035, 0.5012, 0.1485], ["Mo", 0.0352, 0.3344, 0.0748], ["Te", 0.7013, 0.0009, 0.0011], ["Te", 0.7032, 0.9994, 0.1495], ["Hf", 0.0917, 0.2963, 0.3905], ["Hf", 0.8565, 0.6301, 0.5981], ["Hf", 0.0415, 0.6469, 0.8378], ["O", 0.7669, 0.3005, 0.4604], ["O", 0.1799, 0.7916, 0.877], ["Hf", 0.4689, 0.1802, 0.3193], ["O", 0.0259, 0.7625, 0.5632], ["O", 0.6611, 0.303, 0.3485], ["O", 0.7172, 0.0195, 0.495], ["Lu", 0.2985, 0.1557, 0.4468], ["O", 0.0845, 0.8604, 0.2997], ["O", 0.2548, 0.8341, 0.6845], ["O", 0.3116, 0.1872, 0.6441], ["O", 0.6328, 0.5562, 0.8606], ["O", 0.936, 0.0037, 0.3182], ["Hf", 0.5674, 0.8172, 0.4485], ["O", 0.7664, 0.3332, 0.7148], ["O", 0.4662, 0.4802, 0.3562], ["O", 0.9665, 0.1271, 0.6749], ["O", 0.3851, 0.5416, 0.8134], ["O", 0.8413, 0.2634, 0.5662], ["O", 0.4457, 0.0671, 0.6942], ["O", 0.7329, 0.8646, 0.4095], ["O", 0.5929, 0.261, 0.6007], ["O", 0.4177, 0.2495, 0.378], ["O", 0.0069, 0.1919, 0.5271], ["O", 0.5404, 0.6284, 0.4624], ["Hf", 0.7462, 0.9669, 0.7732], ["O", 0.1989, 0.9725, 0.4989], ["Hf", 0.3669, 0.1727, 0.7259], ["O", 0.1703, 0.2268, 0.3389], ["O", 0.9719, 0.3689, 0.6538], ["O", 0.306, 0.9787, 0.5885], ["Hf", 0.0582, 0.786, 0.4741], ["Hf", 0.3479, 0.3378, 0.303], ["O", 0.5354, 0.0226, 0.5428], ["O", 0.466, 0.7212, 0.3835], ["Hf", 0.6262, 0.1432, 0.7315], ["O", 0.3462, 0.4969, 0.5458], ["O", 0.487, 0.9267, 0.4463], ["Hf", 0.3546, 0.9385, 0.4955], ["Hf", 0.629, 0.1119, 0.465], ["O", 0.0456, 0.3343, 0.7912], ["Hf", 0.8351, 0.0346, 0.3708], ["O", 0.3155, 0.4411, 0.2544], ["O", 0.9596, 0.0969, 0.4302], ["Hf", 0.8884, 0.9963, 0.5048], ["O", 0.6249, 0.2995, 0.8828], ["O", 0.2733, 0.5998, 0.4574], ["O", 0.5173, 0.3526, 0.2823], ["O", 0.2251, 0.2333, 0.7344], ["Hf", 0.8836, 0.3644, 0.787], ["Hf", 0.1777, 0.7761, 0.6092], ["O", 0.2091, 0.4711, 0.3666], ["Lu", 0.129, 0.8759, 0.7282], ["O", 0.8204, 0.0193, 0.5909], ["O", 0.9671, 0.5635, 0.251], ["O", 0.649, 0.5974, 0.7456], ["Hf", 0.7377, 0.4763, 0.8705], ["Hf", 0.6365, 0.4646, 0.3484], ["O", 0.3503, 0.6727, 0.2735], ["Hf", 0.193, 0.0599, 0.5852], ["O", 0.9324, 0.0512, 0.7854], ["O", 0.4751, 0.7603, 0.5295], ["O", 0.1794, 0.0149, 0.3859], ["Hf", 0.0533, 0.2007, 0.7465], ["Hf", 0.2207, 0.8721, 0.3555], ["Hf", 0.1018, 0.5397, 0.6803], ["O", 0.7787, 0.5968, 0.3109], ["O", 0.0043, 0.9927, 0.5676], ["O", 0.0312, 0.5226, 0.7587], ["Hf", 0.5718, 0.6366, 0.8105], ["Hf", 0.3193, 0.369, 0.6676], ["O", 0.4609, 0.3693, 0.7151], ["O", 0.1647, 0.6982, 0.332], ["O", 0.1654, 0.293, 0.6115], ["O", 0.6697, 0.8209, 0.8215], ["Hf", 0.4965, 0.0809, 0.6155], ["Hf", 0.9644, 0.2229, 0.6052], ["O", 0.7756, 0.1628, 0.7797], ["O", 0.0198, 0.5959, 0.4807], ["O", 0.0771, 0.955, 0.6594], ["Lu", 0.1173, 0.5844, 0.4046], ["O", 0.2617, 0.2029, 0.5313], ["O", 0.4536, 0.1192, 0.4668], ["Hf", 0.9614, 0.6537, 0.317], ["O", 0.9052, 0.4515, 0.8581], ["O", 0.9285, 0.4922, 0.3598], ["Hf", 0.6252, 0.9179, 0.5712], ["Hf", 0.933, 0.4132, 0.5083], ["O", 0.8573, 0.4764, 0.5671], ["O", 0.708, 0.1057, 0.3923], ["Hf", 0.6283, 0.6939, 0.6804], ["Hf", 0.6508, 0.4303, 0.7273], ["O", 0.7642, 0.4677, 0.7914], ["O", 0.9253, 0.2297, 0.3468], ["Hf", 0.7417, 0.698, 0.4628], ["O", 0.9215, 0.8438, 0.4742], ["O", 0.2524, 0.0316, 0.7702], ["Hf", 0.1954, 0.3252, 0.5276], ["O", 0.021, 0.6401, 0.6513], ["O", 0.565, 0.957, 0.751], ["Lu", 0.5463, 0.6216, 0.5561], ["O", 0.7095, 0.8249, 0.515], ["O", 0.4851, 0.5328, 0.6401], ["O", 0.2376, 0.3284, 0.4458], ["O", 0.7031, 0.5497, 0.4199], ["Hf", 0.9062, 0.9399, 0.6433], ["O", 0.0102, 0.7358, 0.3963], ["O", 0.5105, 0.7223, 0.7236], ["O", 0.2676, 0.6573, 0.736], ["Hf", 0.827, 0.3111, 0.3804], ["O", 0.1786, 0.5854, 0.8504], ["Hf", 0.2251, 0.5112, 0.7845], ["O", 0.2497, 0.77, 0.5355], ["O", 0.2942, 0.1479, 0.2818], ["O", 0.0181, 0.7388, 0.7817], ["Hf", 0.2751, 0.6161, 0.5372], ["O", 0.9006, 0.6526, 0.8859], ["O", 0.619, 0.775, 0.6124], ["O", 0.817, 0.7485, 0.6435], ["O", 0.6759, 0.1364, 0.6528], ["O", 0.2086, 0.4319, 0.7053], ["O", 0.7417, 0.491, 0.6547], ["O", 0.998, 0.3768, 0.4332], ["O", 0.7304, 0.6205, 0.5386], ["O", 0.4923, 0.8976, 0.6328], ["O", 0.3909, 0.997, 0.3307], ["O", 0.2321, 0.8255, 0.4348], ["O", 0.7648, 0.8901, 0.7049], ["O", 0.2293, 0.6384, 0.6196], ["Hf", 0.7701, 0.335, 0.6263], ["O", 0.5479, 0.2454, 0.7601], ["O", 0.1037, 0.4408, 0.5394], ["Hf", 0.3806, 0.5479, 0.4065], ["Hf", 0.1135, 0.038, 0.3156], ["Hf", 0.4213, 0.8217, 0.7058], ["H", 0.4094, 0.7096, 0.3036], ["H", 0.9257, 0.4741, 0.2454], ["H", 0.2749, 0.6716, 0.2874], ["H", 0.3223, 0.524, 0.2605], ["H", 0.1988, 0.8772, 0.8729], ["H", 0.5576, 0.2232, 0.8975], ["H", 0.8992, 0.7301, 0.8893], ["H", 0.2407, 0.64, 0.8767]]}, "definitions": "The barrier for holes is the channel's valence edge less the insulator's, and that for electrons is the insulator's conduction edge less the channel's. By our own rule, the glass's valence edge passes over one filled level for every 20 anions, which in oxides usually puts it 0.2 to 0.7 eV under the highest, and with nitrogen can put it further. Its conduction edge passes over up to as many empty levels that are spread over fewer than ten atoms.", "run_times": ["r²SCAN and HSE06 on the channel in our DFT code, 2 runs (3 to 12 atoms): 17 to 235 s each on 16 vCPUs (AMD EPYC, Intel Xeon).", "melt, quench and vibrations of the glass with PET-MAD, 6 runs (106 atoms): 2,102 to 2,278 s each on 4 vCPUs (AMD EPYC).", "r²SCAN relaxation of the glass in our DFT code, 6 runs (106 atoms): 373 to 878 s each on 16 vCPUs (AMD EPYC, Intel Xeon).", "levels of the glass in our DFT code, once with HSE06 and twice with dielectric-dependent PBE0, 6 runs (106 atoms): 499 to 894 s each on 16 vCPUs (AMD EPYC, Intel Xeon).", "melt and quench of the film with PET-MAD, 16 runs (145 atoms): 1,358 to 2,782 s each on 4 vCPUs (AMD EPYC, Intel Xeon).", "relaxation of the sheet on the film with PET-MAD and D3, 16 runs (181 atoms): 408 to 820 s each on 4 vCPUs (AMD EPYC, Intel Xeon).", "r²SCAN+rVV10 relaxation of the stack in our DFT code, 16 runs (181 atoms): 124 to 483 s each on 16 vCPUs (AMD EPYC, Intel Xeon)."]}